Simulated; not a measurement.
{"formula": "Sr3NiIrO6", "space_group": "R-3c", "property": "infrared spectrum", "method": {"name": "PBEsol+U (U = 2.5 eV on Ir and 6.2 eV on Ni), from the harmonic vibrations at Γ and the Born charges", "program": "dft", "known_error": "In our tests of r²SCAN on 200 measured infrared and Raman lines of 41 crystals, half of the frequencies were within 1.6% and nine in ten within 7%, soft ones worst, but no intensity was compared with a measurement; none of those tests was on a magnet or was in PBEsol+U."}, "notes": ["Those differ slightly, which adds to the error of any difference between the runs, and can by itself fail a check.", "By symmetry, the optical modes are 4A1g + 10Eg, seen in Raman spectra alone; 6A2u + 11Eu, seen in infrared spectra alone; and 5A1u + 6A2g, seen in neither.", "Only a few kinds of bond are examined in naming a mode's motion, so it may also stretch others.", "The magnetic order has less symmetry than the atoms, and the modes are averaged over its domains, so any splitting that it causes is left out.", "The lines are at their harmonic, transverse frequencies. Stability away from Γ wasn't calculated. Intensities are areas, averaged over directions and for a mole of the formula as it's written. A relative one has the largest as 100, and is null where symmetry forbids the line. Brackets give the direction of the field that is absorbed. Only the main shares of the kinetic energy are given.", "The remaining notes are on the crystal's structure and ground state.", "The ground state's two gaps alone don't show whether spin–orbit coupling has inverted the bands.", "The magnetic orders were compared without spin–orbit coupling, which is strong on Ir, and can change which is lowest.", "r²SCAN+U can choose the wrong magnetic order, or give one to a crystal that really has none."], "caution": "Some of these results are doubtful; see the notes after them.", "structure": {"cell": {"a": 9.587, "c": 11.201}, "sites": [["Sr", "18e", 0.3641, 0, 0.25], ["Ni", "6a", 0, 0, 0.25], ["Ir", "6b", 0, 0, 0], ["O", "36f", 0.0247, 0.1734, 0.3856]], "relaxed_in": "r²SCAN+U (U = 2.4 eV on Ni)", "starting_structure": "a calculated one from the Materials Project"}, "values": {"infrared_active_lines": 17, "strongest_line_cm-1": 559, "its_intensity_km_per_mol": 1660, "total_intensity_km_per_mol": 6607, "highest_polar_longitudinal_frequency_cm-1": 628, "lines": [{"frequency_cm-1": 103, "symmetry": "Eg", "relative_intensity": null, "raman_active": true, "kinetic_energy": "Sr 51%, Ni 45%"}, {"frequency_cm-1": 114, "symmetry": "A2u (∥ c)", "relative_intensity": 3, "raman_active": false, "kinetic_energy": "Sr 65%, Ir 21%"}, {"frequency_cm-1": 114, "symmetry": "A2g", "relative_intensity": null, "raman_active": false, "kinetic_energy": "Sr 95%"}, {"frequency_cm-1": 117, "symmetry": "Eu (⊥ c)", "relative_intensity": 0, "raman_active": false, "kinetic_energy": "Sr 96%"}, {"frequency_cm-1": 119, "symmetry": "A1g", "relative_intensity": null, "raman_active": true, "kinetic_energy": "Sr 99%"}, {"frequency_cm-1": 124, "symmetry": "Eu (⊥ c)", "relative_intensity": 0, "raman_active": false, "kinetic_energy": "Ir 71%"}, {"frequency_cm-1": 129, "symmetry": "Eg", "relative_intensity": null, "raman_active": true, "kinetic_energy": "Sr 75%, Ni 22%"}, {"frequency_cm-1": 133, "symmetry": "A2u (∥ c)", "relative_intensity": 0, "raman_active": false, "kinetic_energy": "Sr 84%"}, {"frequency_cm-1": 134, "symmetry": "Eu (⊥ c)", "relative_intensity": 7, "raman_active": false, "kinetic_energy": "Ni 66%, Ir 27%"}, {"frequency_cm-1": 146, "symmetry": "A1u", "relative_intensity": null, "raman_active": false, "kinetic_energy": "Sr 46%, Ir 45%"}, {"frequency_cm-1": 158, "symmetry": "Eg", "relative_intensity": null, "raman_active": true, "kinetic_energy": "Sr 85%"}, {"frequency_cm-1": 167, "symmetry": "A2g", "relative_intensity": null, "raman_active": false, "kinetic_energy": "Sr 77%, Ni 20%"}, {"frequency_cm-1": 167, "symmetry": "Eu (⊥ c)", "relative_intensity": 24, "raman_active": false, "kinetic_energy": "Sr 59%, Ni 17%, Ir 17%"}, {"frequency_cm-1": 186, "symmetry": "Eu (⊥ c)", "relative_intensity": 22, "raman_active": false, "kinetic_energy": "Sr 80%"}, {"frequency_cm-1": 187, "symmetry": "Eg", "relative_intensity": null, "raman_active": true, "kinetic_energy": "Sr 59%, O 34%"}, {"frequency_cm-1": 190, "symmetry": "A1u", "relative_intensity": null, "raman_active": false, "kinetic_energy": "Sr 53%, Ir 38%"}, {"frequency_cm-1": 202, "symmetry": "Eg", "relative_intensity": null, "raman_active": true, "kinetic_energy": "O 94%"}, {"frequency_cm-1": 207, "symmetry": "A2g", "relative_intensity": null, "raman_active": false, "kinetic_energy": "O 95%"}, {"frequency_cm-1": 213, "symmetry": "Eg", "relative_intensity": null, "raman_active": true, "kinetic_energy": "O 66%, Sr 27%"}, {"frequency_cm-1": 216, "symmetry": "A2g", "relative_intensity": null, "raman_active": false, "kinetic_energy": "Ni 70%, Sr 27%"}, {"frequency_cm-1": 222, "symmetry": "A2u (∥ c)", "relative_intensity": 42, "raman_active": false, "kinetic_energy": "Ni 67%, O 16%"}, {"frequency_cm-1": 235, "symmetry": "A1g", "relative_intensity": null, "raman_active": true, "kinetic_energy": "O 100%"}, {"frequency_cm-1": 275, "symmetry": "A2u (∥ c)", "relative_intensity": 0, "raman_active": false, "kinetic_energy": "O 96%"}, {"frequency_cm-1": 294, "symmetry": "A2g", "relative_intensity": null, "raman_active": false, "kinetic_energy": "O 98%"}, {"frequency_cm-1": 296, "symmetry": "Eu (⊥ c)", "relative_intensity": 5, "raman_active": false, "kinetic_energy": "O 96%"}, {"frequency_cm-1": 306, "symmetry": "A1u", "relative_intensity": null, "raman_active": false, "kinetic_energy": "O 99%"}, {"frequency_cm-1": 307, "symmetry": "Eu (⊥ c)", "relative_intensity": 41, "raman_active": false, "kinetic_energy": "O 92%"}, {"frequency_cm-1": 317, "symmetry": "Eg", "relative_intensity": null, "raman_active": true, "kinetic_energy": "O 100%"}, {"frequency_cm-1": 340, "symmetry": "A2u (∥ c)", "relative_intensity": 34, "raman_active": false, "kinetic_energy": "O 79%, Ir 19%"}, {"frequency_cm-1": 345, "symmetry": "Eg", "relative_intensity": null, "raman_active": true, "kinetic_energy": "O 98%"}, {"frequency_cm-1": 362, "symmetry": "Eu (⊥ c)", "relative_intensity": 4, "raman_active": false, "kinetic_energy": "O 96%"}, {"frequency_cm-1": 378, "symmetry": "Eu (⊥ c)", "relative_intensity": 21, "raman_active": false, "kinetic_energy": "O 92%"}, {"frequency_cm-1": 416, "symmetry": "A1g", "relative_intensity": null, "raman_active": true, "kinetic_energy": "O 100%"}, {"frequency_cm-1": 454, "symmetry": "A1u", "relative_intensity": null, "raman_active": false, "kinetic_energy": "O 94%"}, {"frequency_cm-1": 521, "symmetry": "Eu (⊥ c)", "relative_intensity": 19, "raman_active": false, "kinetic_energy": "O 89%", "motion": "stretches Ir–O"}, {"frequency_cm-1": 531, "symmetry": "A2u (∥ c)", "relative_intensity": 74, "raman_active": false, "kinetic_energy": "O 87%", "motion": "stretches Ir–O"}, {"frequency_cm-1": 559, "symmetry": "Eu (⊥ c)", "relative_intensity": 100, "raman_active": false, "kinetic_energy": "O 91%", "motion": "stretches Ir–O"}, {"frequency_cm-1": 561, "symmetry": "A1u", "relative_intensity": null, "raman_active": false, "kinetic_energy": "O 90%", "motion": "stretches Ir–O"}, {"frequency_cm-1": 574, "symmetry": "Eg", "relative_intensity": null, "raman_active": true, "kinetic_energy": "O 100%", "motion": "stretches Ir–O"}, {"frequency_cm-1": 598, "symmetry": "Eg", "relative_intensity": null, "raman_active": true, "kinetic_energy": "O 100%", "motion": "stretches Ir–O"}, {"frequency_cm-1": 613, "symmetry": "A2g", "relative_intensity": null, "raman_active": false, "kinetic_energy": "O 100%", "motion": "stretches Ir–O"}, {"frequency_cm-1": 645, "symmetry": "A1g", "relative_intensity": null, "raman_active": true, "kinetic_energy": "O 100%", "motion": "stretches Ir–O"}]}, "ground_state": {"method": "r²SCAN+U", "program": "dft", "energy_above_hull_meV_per_atom": 10, "magnetic_order": "ferrimagnetic"}, "notes_on_the_results": {"notes": ["In r²SCAN+U the gap is under 0.3 eV, so the crystal was relaxed again in PBEsol+U, with a U of 2.5 eV on Ir and 6.2 eV on Ni. These results are for that crystal, and the structure that is given is the one from which it began. The new cell is 1.7% smaller, and its gap on the k-mesh is 0.38 eV.", "The Born charges, as means over directions and each element's atoms, are 2.70 for Sr, 1.81 for Ni, 2.90 for Ir and −2.14 for O. A line's dipole needn't follow from the mean Born charges, since their principal values run from 2.21 to 3.16 for Sr, from 1.19 to 3.05 for Ni, from 2.33 to 4.05 for Ir and from −3.05 to −1.42 for O.", "Spin–orbit coupling may invert the bands, and these values, which leave it out, could then be far off.", "The remaining notes are on the crystal's structure and ground state.", "A distortion to a lower symmetry strains the crystal by up to 1.0% and shifts atoms by up to 0.06 Å, which is averaged out in the structure that is given.", "The crystal has moments on Ir, which has no U, and in our tests on such compounds so narrow a gap in r²SCAN+U was typically a seventh of HSE06's."]}, "run_times": {"this_property": ["PBEsol+U single point, 7 runs (spin-polarised): from 12 s (44 atoms, 16 k-points) to 51 s (44 atoms, 64 k-points) on 16 vCPUs (AMD EPYC), summing to 3.0 min.", "PBEsol+U search for the lowest filling of the orbitals (44 atoms, 6 k-points, spin-polarised, light settings): 11 min on 4 vCPUs (AMD EPYC).", "PBEsol+U single point (44 atoms, 16 k-points, spin-polarised): 38 s on 16 vCPUs (AMD EPYC).", "PBEsol+U relaxation (44 atoms, 45 k-points, spin-polarised, 8 steps): 55 s on 16 vCPUs (AMD EPYC).", "PBEsol+U single point with band energies, 2 runs (22 atoms, 128 k-points, spin-polarised): 19 s (bands at 10 k-points) and 40 s (bands at 114 k-points) on 16 vCPUs (AMD EPYC).", "PBEsol+U DFPT Γ-point phonons, permittivity and Born charges with their ground state (22 atoms, 128 k-points, 128-point k-mesh for the field's response in a reduced basis, spin-polarised): 62 min on 32 vCPUs (AMD EPYC).", "Together these used 35 vCPU-hours."]}}